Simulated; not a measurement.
{"material": "amorphous Sb₂₄Ge₈S₆₈", "family": "infrared chalcogenide glasses", "design": {"base": "S", "second": "Sb", "second_percent": 24, "third": "Ge", "third_percent": 8, "fourth": null, "fourth_percent": 0}, "nominal_atomic_percent": {"Ge": 8.0, "S": 68.0, "Sb": 24.0}, "method": "One cell of this glass, which learned potentials quenched from the melt and DFT then relaxed. One cell's values scatter about the glass's. The melts were cooled under a load, which was chosen to bring six trial glasses near their measured densities. So fast a quench leaves more disorder than a real glass has, and the composition may really crystallise or unmix. VASP then calculated the cells in r²SCAN+rVV10 at one k-point, without spin. A cell counts as relaxed if no force is over 0.15 eV/Å. A learned potential proposes how the ions follow a strain or a field, and directions in which it slides are pinned. That can leave one cell's modulus a fifth too high. The moduli are Voigt's averages, an upper bound. Neighbours are counted within 0.4 Å of the sum of their covalent radii but not across four-membered rings, and their means are over the atoms. The mean bond length averages each kind of bond's median. The formation energy is from the elements' crystals and molecules, whose runs had their own cutoff and k-meshes, with no correction. The electrons' responses are plain r²SCAN's. The spectrum is of independent electrons on a finer mesh, with the empty bands raised by HSE06's shift. Tauc's line is fitted where α is 100,000 to 400,000 per cm. The index is at 1550 nm, from that spectrum alone. The index leaves out the defects' absorption, below the Tauc gap or under 0.25 eV in r²SCAN. A nearly gapless cell's index can be a fifth from the others'.", "check_against_measurements": {"summary": "Against measurements on chalcogenide films and glasses, this method's mean error, and its root-mean-square error in a change, were: density 3% low and 4% (32 cases, and 1 with no value); Young's modulus 14% low and 20% (32 cases); index 7% high and 11% (18 cases); dielectric constant κ 4% high and 24% (8 cases, and 2 with no value); Tauc gap 22% low and 29% (27 cases). Over amorphous materials of all sorts, they were 1% high and 2% for 50 bond lengths, and 1% high and 13% for 53 coordination numbers. Between like materials the Tauc gap did no better than predicting no change. There were too few cases to judge dielectric constant κ. No formation energy or thermal conductivity was compared.", "properties": {"density": {"bar": "met", "least_change_taken_as_resolved": "10%"}, "Young's modulus": {"bar": "missed, with an error in a change of 20%, against a bar of 13% and 44% for predicting no change", "least_change_taken_as_resolved": "22%"}, "refractive index": {"bar": "missed, with an error in a change of 11%, against a bar of 3.5% and 22% for predicting no change", "least_change_taken_as_resolved": "13%"}, "mean bond length": {"bar": "missed, with an error in a change of 2.7% among films, against a bar of 2% and 22% for predicting no change", "least_change_taken_as_resolved": "4%"}, "mean coordination number": {"bar": "missed, with an error in a change of 13% (15% among films), against a bar of 10% and 69% for predicting no change", "least_change_taken_as_resolved": "17%"}}, "failed": {"Tauc gap, between like materials": "an error in a change of 29%, against a bar of 9% and 24% for predicting no change"}}, "atoms_in_the_cell": {"Ge": 8, "S": 68, "Sb": 24}, "density_g_per_cm3": 3.514, "youngs_modulus_gpa": 18.278, "mean_coordination": 2.5, "mean_bond_length_angstrom": 2.385, "formation_energy_ev_per_atom": -0.177, "bulk_modulus_gpa": 14.671, "shear_modulus_gpa": 7.071, "failures": [], "structure_from_the_learned_potential": {"cubic_cell_side_angstrom": 13.874, "positions_angstrom": {"Ge": [[11.243, 13.864, 0.552], [6.714, 11.802, 0.68], [5.75, 8.696, 7.808], [12.129, 8.006, 3.435], [9.229, 7.067, 11.476], [9.961, 1.655, 3.403], [1.359, 8.028, 7.744], [3.717, 12.318, 13.037]], "S": [[2.292, 6.894, 6.17], [9.909, 13.6, 2.32], [6.575, 4.258, 6.54], [9.706, 6.214, 4.915], [2.517, 8.945, 9.361], [11.339, 1.469, 5.155], [4.521, 8.706, 2.271], [0.401, 9.713, 6.583], [13.246, 9.829, 11.097], [13.282, 0.642, 1.12], [5.807, 3.292, 9.711], [7.914, 1.848, 4.278], [10.763, 3.415, 2.387], [10.817, 7.903, 5.293], [11.994, 2.216, 8.356], [2.394, 11.762, 11.359], [11.321, 10.425, 8.061], [9.711, 8.719, 12.885], [4.918, 6.812, 8.624], [8.409, 12.334, 11.584], [10.229, 1.446, 13.142], [5.091, 3.147, 1.985], [4.045, 5.907, 13.559], [6.906, 3.508, 13.15], [2.176, 9.024, 13.389], [3.239, 4.165, 7.647], [10.523, 7.223, 9.667], [5.085, 12.839, 6.508], [7.686, 10.155, 1.813], [7.749, 10.64, 5.735], [13.154, 2.686, 11.615], [8.079, 13.176, 13.397], [1.222, 8.014, 1.044], [8.221, 1.076, 7.791], [5.602, 10.354, 9.26], [12.313, 13.116, 10.662], [2.45, 1.761, 10.051], [7.847, 8.003, 7.443], [4.542, 0.514, 12.983], [5.686, 13.648, 9.913], [3.959, 6.942, 3.096], [8.785, 12.353, 5.164], [4.683, 9.108, 5.873], [7.513, 6.441, 2.004], [10.734, 11.764, 5.143], [2.517, 11.825, 4.583], [9.719, 4.974, 12.101], [6.067, 13.301, 2.229], [13.739, 6.808, 8.885], [10.986, 3.912, 8.256], [13.09, 9.947, 3.285], [9.675, 10.535, 9.196], [11.53, 12.185, 7.001], [0.409, 2.667, 6.349], [2.621, 12.285, 1.073], [2.166, 5.157, 10.922], [3.212, 1.453, 4.759], [1.86, 2.904, 0.107], [12.915, 6.389, 12.613], [0.022, 6.67, 3.772], [6.37, 5.021, 4.662], [1.322, 13.478, 7.491], [10.912, 7.152, 1.802], [6.895, 3.322, 1.202], [11.275, 11.681, 0.069], [5.369, 10.829, 13.055], [0.397, 3.053, 3.047], [7.102, 7.343, 11.089]], "Sb": [[0.654, 1.054, 12.89], [7.431, 1.505, 10.131], [2.587, 11.436, 6.989], [12.323, 3.652, 4.406], [5.435, 11.159, 4.691], [1.058, 0.304, 5.159], [10.715, 11.326, 11.509], [4.205, 1.986, 8.301], [7.513, 7.233, 4.361], [6.482, 8.228, 0.743], [6.842, 12.184, 8.168], [0.934, 7.743, 10.995], [1.346, 8.699, 4.397], [11.203, 1.388, 10.827], [2.072, 3.652, 4.839], [12.009, 8.336, 13.831], [1.25, 3.721, 9.079], [8.768, 2.964, 6.315], [2.41, 5.833, 1.456], [11.664, 5.278, 10.611], [3.954, 0.587, 1.523], [0.603, 10.997, 12.896], [3.572, 3.724, 12.321], [7.237, 6.084, 8.916]]}}, "structure_relaxed_by_dft": {"cubic_cell_side_angstrom": 13.901, "positions_angstrom": {"Ge": [[11.445, 0.247, 0.352], [6.712, 11.911, 0.619], [5.799, 8.614, 7.79], [12.022, 8.061, 3.7], [8.958, 7.364, 11.898], [10.188, 1.902, 3.34], [1.126, 7.801, 7.942], [3.641, 12.417, 13.089]], "S": [[2.062, 6.63, 6.37], [10.297, 13.867, 2.264], [6.834, 4.28, 6.674], [9.714, 6.037, 4.896], [2.311, 8.687, 9.617], [11.24, 1.698, 5.345], [4.301, 8.77, 2.397], [0.329, 9.543, 6.749], [12.984, 10.02, 11.318], [13.568, 0.714, 0.684], [5.994, 3.133, 9.709], [8.076, 2.171, 4.054], [11.124, 3.64, 2.424], [10.815, 7.634, 5.585], [11.955, 2.984, 8.094], [2.224, 11.87, 11.466], [11.444, 10.372, 8.061], [9.683, 9.08, 13.05], [4.973, 6.71, 8.544], [8.543, 12.317, 11.54], [10.373, 1.604, 12.92], [5.444, 3.377, 0.956], [3.74, 6.308, 13.474], [7.605, 4.225, 12.514], [2.04, 9.161, 13.414], [3.575, 3.986, 7.366], [10.389, 6.689, 10.361], [5.029, 12.645, 6.587], [7.559, 10.271, 1.872], [7.738, 10.575, 5.665], [13.341, 2.836, 11.188], [8.134, 13.209, 13.297], [1.089, 8.223, 1.105], [8.227, 0.811, 7.622], [5.502, 10.233, 9.27], [12.468, 13.294, 10.519], [2.563, 1.764, 9.799], [7.958, 8.016, 7.609], [4.445, 0.582, 12.866], [5.765, 13.553, 9.896], [3.782, 6.944, 3.145], [8.728, 12.317, 5.098], [4.742, 8.952, 5.836], [7.201, 6.459, 2.086], [10.68, 11.757, 5.135], [2.496, 11.495, 4.676], [9.068, 5.524, 13.438], [6.152, 13.488, 2.113], [13.498, 6.672, 9.117], [10.27, 4.019, 8.028], [13.103, 9.947, 3.587], [9.943, 10.426, 9.399], [11.47, 12.152, 6.996], [0.632, 2.421, 6.255], [2.71, 12.49, 1.192], [2.592, 5.161, 10.585], [3.349, 1.023, 4.643], [1.866, 3.177, 13.788], [12.606, 6.115, 13.324], [13.739, 6.605, 3.649], [6.276, 5.061, 4.901], [1.383, 13.272, 7.492], [10.541, 7.643, 2.097], [7.128, 2.791, 13.842], [11.302, 11.902, 13.875], [5.322, 10.938, 13.049], [0.498, 2.955, 3.024], [6.927, 7.539, 11.202]], "Sb": [[0.916, 1.281, 12.473], [7.584, 1.321, 10.026], [2.597, 11.191, 7.109], [12.671, 3.778, 4.516], [5.406, 11.066, 4.667], [1.16, 13.856, 5.124], [10.989, 11.541, 11.454], [4.451, 1.832, 8.207], [7.553, 7.179, 4.428], [6.274, 8.344, 0.873], [6.83, 11.999, 8.195], [1.092, 7.105, 11.084], [1.28, 8.533, 4.577], [11.297, 1.575, 10.485], [2.352, 3.302, 4.73], [11.902, 8.41, 0.226], [1.52, 3.766, 8.744], [8.856, 2.771, 6.313], [2.186, 5.998, 1.44], [11.054, 4.861, 11.943], [4.053, 0.785, 1.42], [0.489, 11.101, 13.073], [3.898, 3.957, 12.618], [7.29, 6.116, 9.082]]}}, "run_times": ["melt and quench on a learned NEP in LAMMPS, and an anneal on PET-MAD-S 1.6, 6 runs (100 atoms): 1,100 to 1,342 s each on 4 vCPUs (AMD EPYC).", "r²SCAN+rVV10 relaxation in VASP, 6 runs (100 atoms): 721 to 1,921 s each on 16 vCPUs (AMD EPYC, Intel Xeon).", "r²SCAN response to a field in VASP, with no result, 2 runs: 128 to 155 s each on 16 vCPUs (AMD EPYC, Intel Xeon).", "r²SCAN+rVV10 elastic constants in VASP, with no result: 256 s on 16 vCPUs (Intel Xeon).", "HSE06 levels in VASP, 4 runs (100 atoms): 187 to 503 s each on 16 vCPUs (AMD EPYC, Intel Xeon).", "r²SCAN optical spectrum in VASP, 4 runs (100 atoms): 669 to 1,171 s each on 16 vCPUs (AMD EPYC).", "r²SCAN response to a field in VASP, 2 runs (100 atoms): 1,083 to 2,438 s each on 16 vCPUs (Intel Xeon).", "r²SCAN+rVV10 force constants in VASP, 2 runs (100 atoms): 383 to 719 s each on 16 vCPUs (Intel Xeon).", "r²SCAN+rVV10 elastic constants in VASP, 5 runs (100 atoms): 902 to 1,456 s each on 16 vCPUs (AMD EPYC, Intel Xeon)."]}